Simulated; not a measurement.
{"formula": "Li3Al2CrO6", "space_group": "C2/m", "property": "band gap", "method": {"name": "HSE06, without phonons or spin–orbit coupling", "program": "dft", "known_error": "In our tests on 44 magnetic insulators of 3d metals, HSE06 missed the measured gap, mostly an edge of absorption, by 0.7 eV on average, and was usually too wide."}, "notes": ["Whether the gap is direct is judged in the zone of the magnetic cell, which is twice as large as the crystal's primitive cell and folds its bands.", "Excitations within a partly filled d shell can absorb light far below this gap.", "The remaining notes are on the crystal's structure and ground state.", "r²SCAN+U can choose the wrong magnetic order, or give one to a crystal that really has none."], "structure": {"cell": {"a": 4.916, "b": 8.518, "c": 5.014, "beta": 109.07}, "sites": [["Li", "2a", 0, 0, 0], ["Li", "4g", 0, 0.3327, 0], ["Al", "4h", 0, 0.1667, 0.5], ["Cr", "2d", 0, 0.5, 0.5], ["O", "4i", 0.2282, 0, 0.719], ["O", "8j", 0.2451, 0.3277, 0.718]], "relaxed_in": "r²SCAN+U (U = 1 eV on Cr)", "starting_structure": "a calculated one from the Materials Project"}, "values": {"band_gap_eV": 5.71, "gap_type": "indirect", "least_direct_gap_eV": 5.8, "sizes_of_the_largest_moments_within_atomic_spheres_μB": {"Cr": 2.45}}, "ground_state": {"method": "r²SCAN+U", "program": "dft", "energy_above_hull_meV_per_atom": 6, "band_gap_eV": 4.13, "magnetic_order": "antiferromagnetic"}, "run_times": {"this_property": ["HSE06 single point with band energies (24 atoms, 36 k-points, bands at 6 k-points, spin-polarised): 21 s on 16 vCPUs (AMD EPYC)."]}}